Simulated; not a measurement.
{"formula": "WCr5", "space_group": "Cmmm", "property": "magnetic ground state among collinear orders", "method": {"name": "r²SCAN", "program": "dft", "known_error": "On metals of V to Ni other than oxides and halides in our tests, it told rightly whether a magnet has a net moment or is an antiferromagnet in 82 of 96, made strong magnets' net moments 14% too large on average, and gave moments to 13 of 22 that have no magnetic order. Its competing phases and elements may have used any of our builds. Put on one zero, their energies agreed within 0.13 meV per atom in nine of ten, but about one magnetic run in fifty ended in another state."}, "notes": ["The moments are spins alone, and a site's is that within a sphere whose radius is about 0.4 of its atom's shortest bond.", "A label such as Cr1 counts that element's sites, in the structure's order.", "The values with spin–orbit coupling rest on a further run, with no atom moved and the spins started along c. All the others leave it out.", "Moments that are too large can reverse the polarisation's sign, as they do in iron.", "r²SCAN puts the magnetic metals Cr, Fe and Co too low in energy beside many of their compounds, so one that has been made can seem unstable, most of all where that element is among its competing phases.", "In our tests r²SCAN made most magnetic metals' net moments too large, a few by over half. A weak moment can be several times too large, and even a large one may not be real.", "The magnetic orders were compared without spin–orbit coupling, which is strong on W, and can change which is lowest."], "caution": "Some of these results are doubtful; see the notes after them.", "values": {"magnetic_order": "ferrimagnetic", "kind_of_order_is_decided_in_this_method": true, "net_moment_μB_per_formula_unit": 0.11, "magnetisation_T": 0.016, "site_moments_μB": {"W": -0.75, "Cr1": 1.78, "Cr2": -2.46, "Cr3": 2.13}, "spin_polarisation_at_fermi_level_percent": -5, "with_spin_orbit": {"sizes_of_spin_moments_μB": {"W": 0.73, "Cr": {"from": 1.78, "to": 2.45}}, "net_spin_moment_μB_per_formula_unit": 0.17}, "without_it_on_the_same_k_points": {"sizes_of_spin_moments_μB": {"W": 0.75, "Cr": {"from": 1.79, "to": 2.46}}, "net_spin_moment_μB_per_formula_unit": 0.15}, "list_of_orders": [{"order": "the ground state's order (spins opposed in all of the Cr2–Cr3 pairs at 2.55 Å)", "energy_meV_per_magnetic_atom": -301}, {"order": "no moments", "energy_meV_per_magnetic_atom": 0}]}, "structure": {"cell": {"a": 4.21, "b": 12.658, "c": 2.984}, "sites": [["W", "2a", 0, 0, 0], ["Cr", "2c", 0.5, 0, 0.5], ["Cr", "4i", 0, 0.3313, 0], ["Cr", "4j", 0, 0.1676, 0.5]], "relaxed_in": "r²SCAN", "starting_structure": "a calculated one from the Alexandria database"}, "ground_state": {"method": "r²SCAN", "program": "dft", "energy_above_hull_meV_per_atom": 101}, "notes_on_the_results": {"notes": ["By their coarse meshes of k-points, the list's energies can be several meV off.", "The polarisation is averaged over about 0.1 eV, and is negative since it favours the minority spin.", "Spins are opposed in all of the Cr2–Cr3 pairs at 2.55 Å and in all at 2.58 Å.", "This is the lowest state found from 43 collinear starts. The list's distances and energies, per Cr, are from rougher runs with fewer k-points, on one structure close to the final one. With the two compared states relaxed and with the full k-points, this state lies 205 meV per Cr below the state without moments."]}}